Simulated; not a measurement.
{"formula": "LaMg3Ag4", "space_group": "R-3m", "property": "Bader charges", "method": {"name": "r²SCAN, with Bader's analysis of the density", "program": "our DFT code", "known_error": "In our tests on over 100 crystals, our DFT code's and VASP's mean charges of an element differed by 0.01 e in the median, and by about 0.3 e at most, in perchlorates, where our DFT code's match a calculation with all the electrons."}, "notes": ["Sites are numbered by element in the order of the structure's list, and are given only where an element's atoms differ by 0.05 e or more.", "A Bader charge is not an oxidation state: in a salt it's usually smaller, and in an alloy it also counts how the atoms share the space.", "Our own script averages the atoms' charges, and gives any maximum of the density on a bond between two like atoms of a non-metal or metalloid to those atoms.", "Electrons between the atoms, as in an electride, count as an atom's unless the density has a maximum there."], "structure": {"cell": {"a": 4.698, "c": 26.891}, "sites": [["La", "3a", 0, 0, 0], ["Mg", "3b", 0, 0, 0.5], ["Mg", "6c", 0, 0, 0.2383], ["Ag", "6c", 0, 0, 0.1282], ["Ag", "6c", 0, 0, 0.3997]], "relaxed_in": "r²SCAN", "starting_structure": "a calculated one from the Alexandria database"}, "values": {"mean_charges_e": {"La": 1.51, "Mg": 1.48, "Ag": -1.48}, "charges_of_unlike_sites_e": {"Mg1": 1.54, "Mg2": 1.44, "Ag1": -1.39, "Ag2": -1.58}, "mean_basin_volumes_Å3": {"La": 24.8, "Mg": 7.3, "Ag": 31.2}}, "ground_state": {"method": "r²SCAN", "program": "our DFT code", "energy_above_hull_meV_per_atom": 53, "magnetic_order": "none"}, "run_times": {"this_property": ["Our DFT code, r²SCAN single point with Bader charges (8 atoms, 578 k-points): 18 s on 4 vCPUs (AMD EPYC)."]}}